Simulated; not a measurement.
{"formula": "LaSc5Al3", "space_group": "P6_3/mcm", "property": "relaxed structure and formation energy", "method": {"name": "r²SCAN", "program": "dft", "known_error": "On alloys and other crystals with few anions or none in our tests, it missed measured formation enthalpies by 0.05 eV per atom and volumes by 1.5% on average. Its competing phases and elements may have used any of our builds. Put on one zero, their energies agreed within 0.13 meV per atom in nine of ten, but about one magnetic run in fifty ended in another state."}, "notes": ["A learned potential took the relaxation's first steps, and DFT finished it. No distortion of lower symmetry was looked for, except any that an order of spins or orbitals brings, so the crystal may be unstable against one.", "The hull is built from a list of measured and predicted phases of these elements, in the same method. Most of those were relaxed by a learned potential and then loosely by DFT, which in a few left the potential's cell as it was.", "In our tests the cohesive energies of 22 transition metals missed by 0.4 eV per atom on average, and a compound carries its elements' errors in proportion.", "The states at the Fermi level are averaged over about 0.1 eV.", "A label such as Sc1 counts that element's sites, in the structure's order.", "The formation energy is relative to double hcp La, hcp Sc (ferromagnetic in r²SCAN, unlike the real metal; the moments lower that metal by about 40 meV per Sc atom) and fcc Al.", "Our list of phases has no other structure of this formula, so none was compared.", "This is the lowest state found from seven collinear starts."], "structure": {"cell": {"a": 8.671, "c": 6.268}, "sites": [["La", "2b", 0, 0, 0], ["Sc", "4d", "1/3", "2/3", 0], ["Sc", "6g", 0.3345, 0, 0.25], ["Al", "6g", 0.6545, 0, 0.25]], "relaxed_in": "r²SCAN", "before_relaxation": {"source": "a calculated one from the Alexandria database", "space_group": "P6_3/mcm", "cell": {"a": 8.672, "c": 6.265}, "sites": [["La", "2b", 0, 0, 0], ["Sc", "4d", "1/3", "2/3", 0], ["Sc", "6g", 0.3357, 0, 0.25], ["Al", "6g", 0.6561, 0, 0.25]]}}, "values": {"formation_energy_eV_per_atom": -0.304, "energy_above_hull_meV_per_atom": 63, "cohesive_energy_eV_per_atom": 4.18, "band_gap_eV": 0.0, "states_at_fermi_level_per_eV_per_atom": 0.99, "unenhanced_sommerfeld_coefficient_mJ_per_K2_per_mol_of_atoms": 2.34, "density_g_per_cm3": 3.62, "volume_Å3_per_atom": 22.67, "magnetic_order": "none", "dimensions_of_bonding": 3, "is_polar": false, "nearest_neighbours_Å": {"Sc–Al": 2.77, "La–La": 3.13, "Sc–Sc": 3.13}, "neighbours": {"La": "2 La at 3.13 Å, 6 Sc at 3.30 Å and 6 Al at 3.38 Å", "Sc1": "8 Sc (2 at 3.13 and 6 at 3.28 Å) and 6 Al at 3.24 Å", "Sc2": "5 Al (1 at 2.77, 2 at 2.95 and 2 at 3.14 Å), 4 Sc at 3.28 Å and 2 La at 3.30 Å", "Al": "9 Sc at 2.77 to 3.24 Å and 2 La at 3.38 Å"}, "lowest_mixture_of_other_formulas": [{"formula": "Sc2Al", "space_group": "P6_3/mmc", "share_of_atoms": 0.833, "formation_energy_eV_per_atom": -0.376, "structure_is_from": "the Materials Project"}, {"formula": "La3Al", "space_group": "P6_3/mmc", "share_of_atoms": 0.111, "formation_energy_eV_per_atom": -0.259, "structure_is_from": "the Materials Project"}, {"formula": "LaAl", "space_group": "Cmcm", "share_of_atoms": 0.056, "formation_energy_eV_per_atom": -0.466, "structure_is_from": "the Materials Project"}], "energy_above_that_mixture_meV_per_atom": 63}, "run_times": {"relaxation_and_ground_state": ["The learned potential PET-MAD, first guess at the structure, which DFT may not use (18 atoms): 12 s on 4 vCPUs (AMD EPYC).", "r²SCAN single point, 10 runs (18 atoms): from 12 s (96 k-points, light settings) to 71 s (96 k-points, spin-polarised, light settings) on 4 vCPUs (AMD EPYC), summing to 5.8 min.", "r²SCAN single point, 8 runs: from 10 s (18 atoms, 288 k-points) to 89 s (36 atoms, 48 k-points, spin-polarised, light settings) on 16 vCPUs (AMD EPYC), summing to 5.4 min.", "r²SCAN relaxation, 2 runs (18 atoms, 150 k-points, spin-polarised, 5 steps): 39 to 44 s each on 16 vCPUs (AMD EPYC).", "r²SCAN single point with band energies (18 atoms, 175 k-points, bands at 78 k-points): 21 s on 16 vCPUs (AMD EPYC).", "Together these used 2.3 vCPU-hours."]}}